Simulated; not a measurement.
{"material": "amorphous MgO on AlGaAs₂", "family": "amorphous insulators on silicon, germanium and other cubic channels", "design": {"channel": "AlGaAs2", "host": "Mg", "guest": null, "share": 0.1, "nitrogen": 0}, "what": "one periodic stack of amorphous MgO and AlGaAs₂(001), with two interfaces", "formula": "Al24Ga24Mg83As40O95", "method": "A stack is periodic, with two abrupt interfaces on AlGaAs₂(001), and has no native oxide, interlayer, hydrogen or fixed charge. Both of the channel's faces end in Al and Ga. The insulator has just enough extra anions to take the electrons of the faces' cut bonds. The channel is an unstrained, ordered cell of eight atoms, and not a random alloy. The insulator was melted and quenched between the faces by the learned potential PET-MAD, with every mass set to 25 u, under restraints that keep the channel whole, its back bonds free of anions, the anions apart and the film unpolarised. Then r²SCAN relaxed it for up to about eight steps at one k-point, with the channel's inner planes held, and lined up the two sides by the potentials at their atoms. The insulator's edges are medians over 6 cells of the glass alone, which PET-MAD quenched and r²SCAN relaxed. They are from PBE0 with 1/ε∞ of exact exchange, in one snapshot of PET-MAD's zero-point and 300 K vibrations. The channel's edges are HSE06's at r²SCAN's lattice, with the valence edge raised as spin–orbit coupling raises r²SCAN's. The code is our DFT code, but for the channel's lattice and spin–orbit shift and the glass's ε∞, which are VASP's.", "check_against_measurements": {"summary": "This method failed its check, against internal photoemission from one group on 12 channels and photoemission from seven groups on silicon. Between channels, a change in the insulator's conduction edge over the channel's valence edge was 0.68 eV off (root mean square), where 0.5 was allowed and predicting no change gives 0.70. A change of insulator was 0.69 eV off for electrons, against 0.64, and 0.87 for holes, against 0.92. Without silica, both were about twice as far off as predicting no change. Against internal photoemission, the conduction edges of insulators other than silica lay 0.5 eV too low on silicon, on average, and 0.5 eV too high on germanium. Barriers for holes were 0.7 eV too high on average, and Al₂O₃'s and HfO₂'s on silicon 0.9 to 2.3 eV too high. Nine of the alloy channels weren't compared, SiGe among them. The channel's gap, which the barrier for electrons subtracts, is unchecked, as are the density, the permittivity and the bonds.", "properties": {}}, "caveats": ["The potential feels no long-range field, and it sets where the ions near the interface end up, and so the interface's dipole. Melting eight pairs again in r²SCAN moved their mean barriers by up to 0.7 eV, and the standard errors leave that out.", "A stack has a gap if r²SCAN gives it over 0.3 eV at its one k-point. The others are averaged in, and the mean is unsound if they are the majority.", "By our own rule, a cell is partly crystallised if its cations' strongest Bragg peak is over half a perfect crystal's. Glassy ones have 0.15 to 0.4 of it, and some lie between.", "The hybrid's gaps of these glasses can miss those of real films by about 2 eV either way. Silica's is 9.9 eV against a measured 8.9 (Afanas'ev and Stesmans, 2000)."], "this_stack": {"electron_barrier_ev": 0.979, "hole_barrier_ev": 2.946, "r2scan_gap_at_one_k_point_ev": 2.046}, "mean_of_all_stacks": {"electron_barrier_ev": 0.803, "hole_barrier_ev": 3.122, "percent_with_a_gap": 100.0}, "partly_crystallised": false, "strongest_bragg_peak_of_the_cations": 0.204, "mean_atom_of_the_channel_faces": {"bonds_to_insulator_anions": 2.062, "bonds_to_insulator_cations": 0.438, "bonds_along_the_face": 0.0, "share_with_under_four_bonds": 0.0}, "largest_force_left_ev_angstrom": 0.031, "quench_ps": 14.4, "structure_from_learned_potential": {"lattice_angstrom": [[11.347, 0.0, 0.0], [0.0, 11.347, 0.0], [0.0, 0.0, 32.583]], "sites_fractional": [["Al", 0.0435, 0.0505, 0.4477], ["Ga", 0.2464, 0.2474, 0.428], ["Al", 0.038, 0.5312, 0.441], ["Ga", 0.2559, 0.7341, 0.426], ["Al", 0.5371, 0.0312, 0.4377], ["Ga", 0.733, 0.2411, 0.4292], ["Al", 0.4484, 0.4508, 0.4391], ["Ga", 0.7487, 0.7453, 0.4338], ["As", 0.1183, 0.3819, 0.3914], ["As", 0.3833, 0.1194, 0.392], ["As", 0.1283, 0.8896, 0.3974], ["As", 0.388, 0.6104, 0.3895], ["As", 0.6136, 0.3804, 0.3915], ["As", 0.8876, 0.1251, 0.3963], ["As", 0.627, 0.8791, 0.3922], ["As", 0.8848, 0.6235, 0.3946], ["Al", 0.999, 0.2521, 0.3488], ["Ga", 0.2523, 0.0001, 0.3488], ["Al", 0.0036, 0.7557, 0.3507], ["Ga", 0.2479, 0.4976, 0.3471], ["Al", 0.4993, 0.2496, 0.3474], ["Ga", 0.7563, 0.0012, 0.3495], ["Al", 0.5047, 0.7524, 0.3481], ["Ga", 0.7524, 0.5035, 0.3496], ["As", 0.1246, 0.125, 0.3047], ["As", 0.3754, 0.375, 0.3047], ["As", 0.1246, 0.625, 0.3047], ["As", 0.3754, 0.875, 0.3047], ["As", 0.6246, 0.125, 0.3047], ["As", 0.8754, 0.375, 0.3047], ["As", 0.6246, 0.625, 0.3047], ["As", 0.8754, 0.875, 0.3047], ["Al", 0.0, 0.0, 0.2612], ["Ga", 0.25, 0.25, 0.2612], ["Al", 0.0, 0.5, 0.2612], ["Ga", 0.25, 0.75, 0.2612], ["Al", 0.5, 0.0, 0.2612], ["Ga", 0.75, 0.25, 0.2612], ["Al", 0.5, 0.5, 0.2612], ["Ga", 0.75, 0.75, 0.2612], ["As", 0.1246, 0.375, 0.2177], ["As", 0.3754, 0.125, 0.2177], ["As", 0.1246, 0.875, 0.2177], ["As", 0.3754, 0.625, 0.2177], ["As", 0.6246, 0.375, 0.2177], ["As", 0.8754, 0.125, 0.2177], ["As", 0.6246, 0.875, 0.2177], ["As", 0.8754, 0.625, 0.2177], ["Al", 0.0, 0.25, 0.1741], ["Ga", 0.25, 0.0, 0.1741], ["Al", 0.0, 0.75, 0.1741], ["Ga", 0.25, 0.5, 0.1741], ["Al", 0.5, 0.25, 0.1741], ["Ga", 0.75, 0.0, 0.1741], ["Al", 0.5, 0.75, 0.1741], ["Ga", 0.75, 0.5, 0.1741], ["As", 0.1246, 0.125, 0.1306], ["As", 0.3754, 0.375, 0.1306], ["As", 0.1246, 0.625, 0.1306], ["As", 0.3754, 0.875, 0.1306], ["As", 0.6246, 0.125, 0.1306], ["As", 0.8754, 0.375, 0.1306], ["As", 0.6246, 0.625, 0.1306], ["As", 0.8754, 0.875, 0.1306], ["Al", 0.9915, 0.0071, 0.0862], ["Ga", 0.2454, 0.2553, 0.0862], ["Al", 0.0037, 0.4976, 0.0853], ["Ga", 0.25, 0.7481, 0.0873], ["Al", 0.5043, 0.0024, 0.0877], ["Ga", 0.75, 0.2485, 0.0844], ["Al", 0.4981, 0.5053, 0.0877], ["Ga", 0.7452, 0.7521, 0.0863], ["As", 0.1143, 0.3668, 0.0389], ["As", 0.3922, 0.1399, 0.0457], ["As", 0.117, 0.8734, 0.0453], ["As", 0.3819, 0.6323, 0.0416], ["As", 0.617, 0.382, 0.0432], ["As", 0.8816, 0.1348, 0.0372], ["As", 0.6242, 0.8817, 0.0413], ["As", 0.8767, 0.6324, 0.0413], ["Al", 0.9688, 0.2798, 0.9747], ["Ga", 0.2589, 0.0075, 0.0146], ["Al", 0.9775, 0.7729, 0.996], ["Ga", 0.2678, 0.4809, 0.0046], ["Al", 0.4813, 0.2826, 0.9942], ["Ga", 0.7683, 0.989, 0.9969], ["Al", 0.4666, 0.7989, 0.9978], ["Ga", 0.7611, 0.4917, 0.0029], ["O", 0.0999, 0.7597, 0.5377], ["O", 0.0626, 0.4726, 0.801], ["O", 0.2796, 0.3181, 0.8903], ["Mg", 0.0027, 0.3235, 0.5976], ["O", 0.4615, 0.7083, 0.6223], ["Mg", 0.8004, 0.114, 0.904], ["O", 0.1857, 0.5525, 0.8727], ["Mg", 0.8185, 0.8671, 0.5891], ["O", 0.2104, 0.2801, 0.7425], ["O", 0.1799, 0.6327, 0.6398], ["Mg", 0.3519, 0.9132, 0.496], ["Mg", 0.6634, 0.9115, 0.5078], ["O", 0.0386, 0.0417, 0.5814], ["Mg", 0.6221, 0.2309, 0.5105], ["O", 0.7995, 0.8259, 0.4795], ["O", 0.6932, 0.7527, 0.7079], ["O", 0.7453, 0.3368, 0.706], ["Mg", 0.474, 0.5372, 0.6355], ["O", 0.9796, 0.2607, 0.5391], ["O", 0.2618, 0.5214, 0.5313], ["Mg", 0.3189, 0.4864, 0.9035], ["Mg", 0.6864, 0.9709, 0.6629], ["Mg", 0.228, 0.2632, 0.9453], ["Mg", 0.8779, 0.4265, 0.6754], ["Mg", 0.2227, 0.7463, 0.731], ["Mg", 0.3636, 0.3753, 0.5185], ["O", 0.0437, 0.7082, 0.9521], ["O", 0.7926, 0.0728, 0.6306], ["Mg", 0.4305, 0.3154, 0.794], ["Mg", 0.3488, 0.1834, 0.7349], ["Mg", 0.8007, 0.5903, 0.9035], ["Mg", 0.7398, 0.6816, 0.5226], ["O", 0.1174, 0.3013, 0.6439], ["Mg", 0.4157, 0.7607, 0.8804], ["Mg", 0.457, 0.0796, 0.6459], ["Mg", 0.8618, 0.0907, 0.7424], ["Mg", 0.9478, 0.8455, 0.5111], ["Mg", 0.7489, 0.2294, 0.6506], ["Mg", 0.9578, 0.3419, 0.8904], ["O", 0.9475, 0.1585, 0.9379], ["Mg", 0.9657, 0.8139, 0.9065], ["O", 0.7978, 0.7662, 0.9023], ["Mg", 0.9481, 0.3925, 0.7634], ["O", 0.5699, 0.2483, 0.9526], ["O", 0.7927, 0.292, 0.8921], ["Mg", 0.3383, 0.177, 0.8638], ["Mg", 0.3219, 0.6169, 0.8105], ["Mg", 0.258, 0.2884, 0.6072], ["Mg", 0.3024, 0.9648, 0.7963], ["O", 0.0236, 0.7751, 0.8481], ["Mg", 0.9825, 0.617, 0.5514], ["O", 0.7757, 0.9892, 0.5465], ["O", 0.0564, 0.065, 0.683], ["O", 0.7027, 0.8604, 0.8015], ["O", 0.596, 0.4378, 0.6161], ["O", 0.1505, 0.1557, 0.4617], ["O", 0.9845, 0.2066, 0.7599], ["O", 0.3876, 0.0756, 0.9062], ["O", 0.0004, 0.0079, 0.4966], ["Mg", 0.8798, 0.3763, 0.511], ["O", 0.3265, 0.1636, 0.804], ["Mg", 0.1197, 0.4043, 0.5279], ["O", 0.8419, 0.5548, 0.7599], ["Mg", 0.386, 0.93, 0.7159], ["O", 0.058, 0.4837, 0.5787], ["O", 0.7762, 0.5067, 0.5347], ["O", 0.5745, 0.2107, 0.6476], ["O", 0.6969, 0.01, 0.9447], ["Mg", 0.555, 0.6013, 0.9323], ["Mg", 0.0885, 0.235, 0.7015], ["O", 0.5408, 0.5244, 0.6986], ["O", 0.9457, 0.52, 0.8843], ["Mg", 0.5496, 0.5334, 0.8344], ["Mg", 0.5415, 0.291, 0.5937], ["Mg", 0.4357, 0.6158, 0.7348], ["Mg", 0.715, 0.0166, 0.8273], ["O", 0.4929, 0.6466, 0.7924], ["Mg", 0.6878, 0.2698, 0.8451], ["O", 0.6319, 0.1381, 0.4573], ["O", 0.9061, 0.9, 0.9769], ["O", 0.5069, 0.961, 0.4835], ["Mg", 0.049, 0.0837, 0.8734], ["Mg", 0.6724, 0.4809, 0.484], ["Mg", 0.1608, 0.4663, 0.6618], ["O", 0.0333, 0.444, 0.7095], ["O", 0.5372, 0.7562, 0.9529], ["O", 0.8488, 0.5907, 0.6759], ["Mg", 0.3099, 0.7515, 0.6443], ["O", 0.5127, 0.2484, 0.7412], ["O", 0.3215, 0.4434, 0.6262], ["O", 0.2244, 0.9126, 0.7458], ["O", 0.5795, 0.3698, 0.8156], ["O", 0.0681, 0.3586, 0.9411], ["Mg", 0.5476, 0.7774, 0.6726], ["Mg", 0.7114, 0.5803, 0.7166], ["O", 0.3166, 0.4345, 0.809], ["O", 0.2643, 0.0023, 0.5343], ["O", 0.3433, 0.35, 0.4568], ["O", 0.1404, 0.0068, 0.8264], ["O", 0.3532, 0.3563, 0.9779], ["Mg", 0.7093, 0.3422, 0.9403], ["Mg", 0.967, 0.6122, 0.7208], ["O", 0.3407, 0.752, 0.4787], ["Mg", 0.2231, 0.5453, 0.589], ["Mg", 0.144, 0.1371, 0.5267], ["Mg", 0.1522, 0.9097, 0.5699], ["Mg", 0.0837, 0.5375, 0.9263], ["Mg", 0.6833, 0.3052, 0.7647], ["O", 0.3255, 0.8004, 0.8266], ["O", 0.6608, 0.6413, 0.4658], ["Mg", 0.0648, 0.9273, 0.7228], ["O", 0.5228, 0.9482, 0.6775], ["Mg", 0.914, 0.0962, 0.5424], ["O", 0.4684, 0.9638, 0.7699], ["Mg", 0.0485, 0.6023, 0.8422], ["O", 0.925, 0.8482, 0.6374], ["Mg", 0.9036, 0.1988, 0.8148], ["O", 0.0557, 0.2464, 0.8475], ["O", 0.0618, 0.7527, 0.709], ["Mg", 0.7143, 0.7563, 0.848], ["O", 0.8206, 0.3458, 0.8056], ["Mg", 0.2098, 0.6641, 0.5054], ["Mg", 0.2768, 0.971, 0.9305], ["O", 0.3813, 0.7561, 0.7013], ["O", 0.2003, 0.8798, 0.629], ["O", 0.4547, 0.5794, 0.8858], ["Mg", 0.5463, 0.8283, 0.5884], ["Mg", 0.6542, 0.8519, 0.9212], ["O", 0.2267, 0.2815, 0.5465], ["O", 0.6846, 0.8273, 0.6257], ["Mg", 0.1459, 0.1776, 0.7918], ["O", 0.5252, 0.0068, 0.5856], ["Mg", 0.3924, 0.0991, 0.5594], ["Mg", 0.9589, 0.0206, 0.6354], ["Mg", 0.5513, 0.1049, 0.9191], ["Mg", 0.2119, 0.0487, 0.649], ["O", 0.2774, 0.8106, 0.9089], ["O", 0.6973, 0.2474, 0.565], ["O", 0.2672, 0.5973, 0.752], ["O", 0.8541, 0.3461, 0.625], ["O", 0.5898, 0.7675, 0.5342], ["Mg", 0.9828, 0.919, 0.815], ["O", 0.3238, 0.1357, 0.6124], ["O", 0.8421, 0.3655, 0.9789], ["O", 0.568, 0.8276, 0.8682], ["Mg", 0.8012, 0.7422, 0.6587], ["O", 0.0839, 0.9497, 0.9097], ["Mg", 0.5015, 0.6744, 0.492], ["O", 0.7467, 0.3269, 0.4782], ["Mg", 0.1963, 0.4458, 0.7616], ["O", 0.1417, 0.6397, 0.4506], ["O", 0.3375, 0.8802, 0.9849], ["O", 0.2421, 0.5601, 0.955], ["O", 0.9278, 0.9361, 0.7596], ["O", 0.6471, 0.1154, 0.87], ["Mg", 0.072, 0.7668, 0.6483], ["O", 0.8872, 0.047, 0.85], ["O", 0.8696, 0.7417, 0.554], ["Mg", 0.0303, 0.0237, 0.961], ["Mg", 0.2228, 0.7328, 0.9566], ["Mg", 0.5904, 0.0728, 0.7459], ["O", 0.4979, 0.4913, 0.4885], ["O", 0.3312, 0.0787, 0.6914], ["Mg", 0.8151, 0.5095, 0.8163], ["Mg", 0.5702, 0.3498, 0.6871], ["O", 0.7313, 0.0151, 0.7169], ["O", 0.7076, 0.5856, 0.8522], ["O", 0.7274, 0.1427, 0.7858], ["Mg", 0.7665, 0.8647, 0.7463], ["O", 0.0038, 0.4827, 0.4904], ["Mg", 0.5183, 0.824, 0.8036], ["Mg", 0.7398, 0.4158, 0.5856], ["O", 0.6964, 0.5206, 0.9478], ["Mg", 0.6804, 0.084, 0.5838], ["Mg", 0.181, 0.8477, 0.8607], ["O", 0.4707, 0.2502, 0.5399], ["Mg", 0.1786, 0.3922, 0.8447], ["O", 0.193, 0.0907, 0.9692]]}, "structure_after_r2scan": {"lattice_angstrom": [[11.347, 0.0, 0.0], [0.0, 11.347, 0.0], [0.0, 0.0, 32.583]], "sites_fractional": [["Al", 0.0364, 0.0448, 0.4473], ["Ga", 0.2406, 0.2418, 0.4282], ["Al", 0.0328, 0.5232, 0.4406], ["Ga", 0.2474, 0.7286, 0.4274], ["Al", 0.5316, 0.0241, 0.4372], ["Ga", 0.7261, 0.2368, 0.4296], ["Al", 0.4413, 0.4457, 0.4397], ["Ga", 0.7432, 0.7384, 0.4347], ["As", 0.1171, 0.3783, 0.3908], ["As", 0.3791, 0.1162, 0.3921], ["As", 0.1249, 0.8856, 0.3977], ["As", 0.3826, 0.6089, 0.3905], ["As", 0.6088, 0.3773, 0.3918], ["As", 0.8827, 0.1242, 0.3965], ["As", 0.6259, 0.8747, 0.3922], ["As", 0.8809, 0.6201, 0.3949], ["Al", 0.9963, 0.2497, 0.3488], ["Ga", 0.2496, 0.997, 0.3489], ["Al", 0.0007, 0.7527, 0.3511], ["Ga", 0.2465, 0.4958, 0.3471], ["Al", 0.4961, 0.2465, 0.3476], ["Ga", 0.7542, 0.9993, 0.3498], ["Al", 0.5016, 0.7493, 0.3487], ["Ga", 0.7492, 0.5008, 0.3501], ["As", 0.1246, 0.125, 0.3047], ["As", 0.3754, 0.375, 0.3047], ["As", 0.1246, 0.625, 0.3047], ["As", 0.3754, 0.875, 0.3047], ["As", 0.6246, 0.125, 0.3047], ["As", 0.8754, 0.375, 0.3047], ["As", 0.6246, 0.625, 0.3047], ["As", 0.8754, 0.875, 0.3047], ["Al", 0.0, 0.0, 0.2612], ["Ga", 0.25, 0.25, 0.2612], ["Al", 0.0, 0.5, 0.2612], ["Ga", 0.25, 0.75, 0.2612], ["Al", 0.5, 0.0, 0.2612], ["Ga", 0.75, 0.25, 0.2612], ["Al", 0.5, 0.5, 0.2612], ["Ga", 0.75, 0.75, 0.2612], ["As", 0.1246, 0.375, 0.2177], ["As", 0.3754, 0.125, 0.2177], ["As", 0.1246, 0.875, 0.2177], ["As", 0.3754, 0.625, 0.2177], ["As", 0.6246, 0.375, 0.2177], ["As", 0.8754, 0.125, 0.2177], ["As", 0.6246, 0.875, 0.2177], ["As", 0.8754, 0.625, 0.2177], ["Al", 0.0, 0.25, 0.1741], ["Ga", 0.25, 0.0, 0.1741], ["Al", 0.0, 0.75, 0.1741], ["Ga", 0.25, 0.5, 0.1741], ["Al", 0.5, 0.25, 0.1741], ["Ga", 0.75, 0.0, 0.1741], ["Al", 0.5, 0.75, 0.1741], ["Ga", 0.75, 0.5, 0.1741], ["As", 0.1246, 0.125, 0.1306], ["As", 0.3754, 0.375, 0.1306], ["As", 0.1246, 0.625, 0.1306], ["As", 0.3754, 0.875, 0.1306], ["As", 0.6246, 0.125, 0.1306], ["As", 0.8754, 0.375, 0.1306], ["As", 0.6246, 0.625, 0.1306], ["As", 0.8754, 0.875, 0.1306], ["Al", 0.9925, 0.0054, 0.0859], ["Ga", 0.2455, 0.2544, 0.0866], ["Al", 0.0041, 0.4964, 0.0852], ["Ga", 0.2507, 0.7467, 0.0875], ["Al", 0.5056, 0.0004, 0.0876], ["Ga", 0.7511, 0.2472, 0.0847], ["Al", 0.499, 0.5041, 0.0876], ["Ga", 0.7462, 0.7506, 0.0866], ["As", 0.114, 0.3631, 0.0391], ["As", 0.391, 0.1375, 0.0464], ["As", 0.1166, 0.8695, 0.0452], ["As", 0.3811, 0.63, 0.0417], ["As", 0.6168, 0.3776, 0.0437], ["As", 0.881, 0.1321, 0.037], ["As", 0.625, 0.878, 0.0413], ["As", 0.876, 0.6292, 0.0416], ["Al", 0.9691, 0.2734, 0.9757], ["Ga", 0.259, 0.0044, 0.0149], ["Al", 0.9775, 0.7675, 0.9961], ["Ga", 0.2688, 0.4754, 0.005], ["Al", 0.4818, 0.2762, 0.9948], ["Ga", 0.7695, 0.9835, 0.9968], ["Al", 0.467, 0.7946, 0.9984], ["Ga", 0.7618, 0.4862, 0.0035], ["O", 0.0944, 0.7524, 0.5401], ["O", 0.058, 0.4642, 0.8022], ["O", 0.2792, 0.3091, 0.8914], ["Mg", 0.9944, 0.3153, 0.5984], ["O", 0.4534, 0.6956, 0.6231], ["Mg", 0.7993, 0.1071, 0.9047], ["O", 0.185, 0.5439, 0.8735], ["Mg", 0.8118, 0.8631, 0.5912], ["O", 0.2063, 0.2719, 0.7434], ["O", 0.1716, 0.6227, 0.6405], ["Mg", 0.3461, 0.906, 0.4967], ["Mg", 0.6546, 0.9021, 0.5088], ["O", 0.0251, 0.025, 0.5812], ["Mg", 0.6144, 0.2213, 0.5109], ["O", 0.7925, 0.8166, 0.4809], ["O", 0.6879, 0.7447, 0.7089], ["O", 0.7427, 0.3188, 0.7068], ["Mg", 0.4665, 0.525, 0.6372], ["O", 0.9712, 0.2521, 0.5401], ["O", 0.2536, 0.5129, 0.5321], ["Mg", 0.3182, 0.4782, 0.9041], ["Mg", 0.6789, 0.9586, 0.6643], ["Mg", 0.2275, 0.2573, 0.9467], ["Mg", 0.8698, 0.4144, 0.6768], ["Mg", 0.2184, 0.7367, 0.733], ["Mg", 0.3552, 0.3668, 0.519], ["O", 0.0427, 0.7009, 0.9527], ["O", 0.7864, 0.0573, 0.6307], ["Mg", 0.4288, 0.3089, 0.7946], ["Mg", 0.3452, 0.1744, 0.7368], ["Mg", 0.7998, 0.5826, 0.9047], ["Mg", 0.7336, 0.6733, 0.5239], ["O", 0.1084, 0.2907, 0.6446], ["Mg", 0.4153, 0.7529, 0.8821], ["Mg", 0.4501, 0.0692, 0.6471], ["Mg", 0.8556, 0.0828, 0.7436], ["Mg", 0.9379, 0.8421, 0.5133], ["Mg", 0.745, 0.2145, 0.6517], ["Mg", 0.9567, 0.3327, 0.8918], ["O", 0.9474, 0.1529, 0.9384], ["Mg", 0.964, 0.8072, 0.9074], ["O", 0.7973, 0.7581, 0.9033], ["Mg", 0.9455, 0.3818, 0.7645], ["O", 0.5708, 0.2397, 0.9537], ["O", 0.7912, 0.2847, 0.8931], ["Mg", 0.342, 0.1704, 0.8646], ["Mg", 0.3209, 0.6075, 0.8127], ["Mg", 0.2489, 0.2772, 0.6078], ["Mg", 0.3002, 0.9546, 0.7975], ["O", 0.0225, 0.7667, 0.8489], ["Mg", 0.9813, 0.6211, 0.559], ["O", 0.7673, 0.9802, 0.5467], ["O", 0.0512, 0.0552, 0.6842], ["O", 0.7009, 0.852, 0.8026], ["O", 0.5881, 0.4255, 0.6176], ["O", 0.1449, 0.1481, 0.4611], ["O", 0.9811, 0.1969, 0.7607], ["O", 0.3889, 0.066, 0.9064], ["O", 0.9907, 0.0029, 0.4958], ["Mg", 0.872, 0.3692, 0.5119], ["O", 0.3255, 0.1561, 0.8048], ["Mg", 0.1107, 0.3965, 0.5285], ["O", 0.8367, 0.5442, 0.761], ["Mg", 0.383, 0.9196, 0.7172], ["O", 0.0503, 0.4758, 0.5796], ["O", 0.7654, 0.4974, 0.5357], ["O", 0.5706, 0.1973, 0.648], ["O", 0.6973, 0.002, 0.9449], ["Mg", 0.5508, 0.5915, 0.9348], ["Mg", 0.0823, 0.226, 0.703], ["O", 0.5378, 0.5136, 0.7004], ["O", 0.9444, 0.5112, 0.8852], ["Mg", 0.5509, 0.5252, 0.8356], ["Mg", 0.5344, 0.2793, 0.5947], ["Mg", 0.4321, 0.6056, 0.7368], ["Mg", 0.712, 0.008, 0.8287], ["O", 0.4917, 0.6371, 0.7937], ["Mg", 0.686, 0.2622, 0.8462], ["O", 0.6247, 0.1324, 0.4565], ["O", 0.9062, 0.8944, 0.9772], ["O", 0.5006, 0.9516, 0.4825], ["Mg", 0.0486, 0.0764, 0.8744], ["Mg", 0.6636, 0.4736, 0.4854], ["Mg", 0.153, 0.4552, 0.6627], ["O", 0.0269, 0.433, 0.7101], ["O", 0.5352, 0.7489, 0.9535], ["O", 0.842, 0.5792, 0.6771], ["Mg", 0.3036, 0.7408, 0.6459], ["O", 0.51, 0.2402, 0.7422], ["O", 0.3136, 0.4316, 0.6274], ["O", 0.2206, 0.9033, 0.7472], ["O", 0.577, 0.3612, 0.8167], ["O", 0.0684, 0.3517, 0.942], ["Mg", 0.5412, 0.7653, 0.6734], ["Mg", 0.7063, 0.5738, 0.7188], ["O", 0.3138, 0.4249, 0.8104], ["O", 0.256, 0.9941, 0.5347], ["O", 0.3365, 0.3445, 0.4568], ["O", 0.1386, 0.9988, 0.8274], ["O", 0.3546, 0.3513, 0.9785], ["Mg", 0.7094, 0.3348, 0.9416], ["Mg", 0.9614, 0.6011, 0.722], ["O", 0.3323, 0.7446, 0.4796], ["Mg", 0.2182, 0.5344, 0.5901], ["Mg", 0.1352, 0.1288, 0.5262], ["Mg", 0.147, 0.9016, 0.5718], ["Mg", 0.083, 0.5297, 0.9271], ["Mg", 0.681, 0.2964, 0.7658], ["O", 0.3248, 0.7917, 0.8281], ["O", 0.6541, 0.6334, 0.4657], ["Mg", 0.0603, 0.919, 0.7248], ["O", 0.5149, 0.9346, 0.6768], ["Mg", 0.9041, 0.0891, 0.543], ["O", 0.4661, 0.9544, 0.771], ["Mg", 0.048, 0.5943, 0.8434], ["O", 0.9195, 0.8361, 0.6392], ["Mg", 0.9018, 0.1901, 0.8159], ["O", 0.054, 0.238, 0.8483], ["O", 0.0567, 0.7425, 0.7113], ["Mg", 0.7133, 0.7471, 0.8489], ["O", 0.8181, 0.336, 0.8065], ["Mg", 0.2012, 0.6561, 0.5065], ["Mg", 0.278, 0.9637, 0.9317], ["O", 0.3762, 0.7445, 0.7027], ["O", 0.1947, 0.8708, 0.6312], ["O", 0.4546, 0.571, 0.8869], ["Mg", 0.5393, 0.8167, 0.5893], ["Mg", 0.654, 0.843, 0.9222], ["O", 0.2177, 0.2725, 0.5469], ["O", 0.6777, 0.8152, 0.6265], ["Mg", 0.1439, 0.1679, 0.7931], ["O", 0.517, 0.9955, 0.585], ["Mg", 0.3835, 0.0897, 0.5605], ["Mg", 0.9542, 0.0088, 0.6366], ["Mg", 0.5518, 0.0957, 0.9203], ["Mg", 0.2078, 0.0387, 0.6519], ["O", 0.277, 0.803, 0.9104], ["O", 0.689, 0.2366, 0.5653], ["O", 0.2639, 0.5887, 0.7544], ["O", 0.846, 0.3348, 0.626], ["O", 0.5811, 0.7579, 0.5346], ["Mg", 0.9805, 0.9112, 0.8163], ["O", 0.3157, 0.1251, 0.6137], ["O", 0.8434, 0.361, 0.9795], ["O", 0.5675, 0.8192, 0.8692], ["Mg", 0.7945, 0.7306, 0.6595], ["O", 0.0831, 0.9421, 0.9105], ["Mg", 0.4943, 0.6674, 0.492], ["O", 0.7383, 0.3197, 0.4789], ["Mg", 0.1936, 0.4371, 0.7636], ["O", 0.1332, 0.6342, 0.4514], ["O", 0.3398, 0.8786, 0.9859], ["O", 0.2426, 0.553, 0.9554], ["O", 0.9233, 0.9291, 0.7612], ["O", 0.6456, 0.1084, 0.8709], ["Mg", 0.0668, 0.758, 0.651], ["O", 0.8859, 0.0387, 0.8513], ["O", 0.8609, 0.7365, 0.556], ["Mg", 0.0306, 0.0181, 0.9615], ["Mg", 0.2221, 0.7247, 0.9576], ["Mg", 0.587, 0.066, 0.7482], ["O", 0.4895, 0.4853, 0.4891], ["O", 0.3278, 0.0694, 0.6933], ["Mg", 0.8186, 0.4996, 0.8182], ["Mg", 0.5679, 0.3377, 0.688], ["O", 0.7253, 0.0065, 0.7177], ["O", 0.7086, 0.5766, 0.853], ["O", 0.7242, 0.1334, 0.787], ["Mg", 0.7625, 0.8563, 0.7474], ["O", 0.9981, 0.4642, 0.4879], ["Mg", 0.5154, 0.815, 0.8052], ["Mg", 0.7317, 0.4045, 0.5866], ["O", 0.6948, 0.5136, 0.9487], ["Mg", 0.6716, 0.0735, 0.5845], ["Mg", 0.1797, 0.8406, 0.8623], ["O", 0.4621, 0.2408, 0.5404], ["Mg", 0.1766, 0.3831, 0.846], ["O", 0.1932, 0.0864, 0.9693]]}, "definitions": "The barrier for holes is the channel's valence edge less the insulator's, and that for electrons is the insulator's conduction edge less the channel's. By our own rule, the glass's valence edge passes over one filled level for every 20 anions, which in oxides usually puts it 0.2 to 0.7 eV under the highest, and with nitrogen can put it further. Its conduction edge passes over up to as many empty levels that are spread over fewer than ten atoms.", "run_times": ["r²SCAN and HSE06 on the channel's crystal in our DFT code (8 atoms): 41 s on 16 vCPUs (AMD EPYC).", "melt, quench and vibrations of the glass with PET-MAD, 6 runs (132 atoms): 2,167 to 2,276 s each on 4 vCPUs (AMD EPYC).", "r²SCAN relaxation of the glass in our DFT code, 6 runs (132 atoms): 111 to 925 s each on 16 vCPUs (AMD EPYC, Intel Xeon).", "levels of the glass in our DFT code, once with HSE06 and twice with dielectric-dependent PBE0, 6 runs (132 atoms): 323 to 548 s each on 16 vCPUs (AMD EPYC).", "melt and quench of the insulator on the channel with PET-MAD, 10 runs (266 atoms): 549 to 1,612 s each on 16 vCPUs (AMD EPYC, Intel Xeon).", "r²SCAN relaxation of the stack in our DFT code, 10 runs (266 atoms): 168 to 747 s each on 16 vCPUs (AMD EPYC, Intel Xeon)."]}